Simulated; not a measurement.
{"material": "amorphous Ge₂₄As₂₂S₂₉Se₂₅", "family": "selector and phase-change alloys", "design": {"base": "Ge", "second": "As", "second_percent": 22, "third": "S", "third_percent": 29, "fourth": "Se", "fourth_percent": 25}, "nominal_atomic_percent": {"As": 22.0, "Ge": 24.0, "S": 29.0, "Se": 25.0}, "method": "One cell of this glass, which learned potentials quenched from the melt and DFT then relaxed. One cell's values scatter about the glass's. The melts were cooled under a load, which was chosen to bring six trial glasses near their measured densities. So fast a quench leaves more disorder than a real glass has, and the composition may really crystallise or unmix. VASP then calculated the cells in r²SCAN+rVV10 at one k-point, without spin. A cell counts as relaxed if no force is over 0.15 eV/Å. A learned potential proposes how the ions follow a strain or a field, and directions in which it slides are pinned. That can leave one cell's modulus a fifth too high. The moduli are Voigt's averages, an upper bound. Neighbours are counted within 0.4 Å of the sum of their covalent radii but not across four-membered rings, and their means are over the atoms. The mean bond length averages each kind of bond's median. The formation energy is from the elements' crystals and molecules, whose runs had their own cutoff and k-meshes, with no correction. The electrons' responses are plain r²SCAN's. The spectrum is of independent electrons on a finer mesh, with the empty bands raised by HSE06's shift. Tauc's line is fitted where α is 100,000 to 400,000 per cm. The index is at 1550 nm, from that spectrum alone. The index leaves out the defects' absorption, below the Tauc gap or under 0.25 eV in r²SCAN. A nearly gapless cell's index can be a fifth from the others'.", "check_against_measurements": {"summary": "Against measurements on chalcogenide films and glasses, this method's mean error, and its root-mean-square error in a change, were: density 3% low and 4% (32 cases, and 1 with no value); Young's modulus 14% low and 20% (32 cases); index 7% high and 11% (18 cases); dielectric constant κ 4% high and 24% (8 cases, and 2 with no value); Tauc gap 22% low and 29% (27 cases). Over amorphous materials of all sorts, they were 1% high and 2% for 50 bond lengths, and 1% high and 13% for 53 coordination numbers. Between like materials the Tauc gap did no better than predicting no change. There were too few cases to judge dielectric constant κ. No formation energy or thermal conductivity was compared.", "properties": {"density": {"bar": "met", "least_change_taken_as_resolved": "10%"}, "Young's modulus": {"bar": "missed, with an error in a change of 20%, against a bar of 13% and 44% for predicting no change", "least_change_taken_as_resolved": "22%"}, "refractive index": {"bar": "missed, with an error in a change of 11%, against a bar of 3.5% and 22% for predicting no change", "least_change_taken_as_resolved": "13%"}, "mean bond length": {"bar": "missed, with an error in a change of 2.7% among films, against a bar of 2% and 22% for predicting no change", "least_change_taken_as_resolved": "4%"}, "mean coordination number": {"bar": "missed, with an error in a change of 13% (15% among films), against a bar of 10% and 69% for predicting no change", "least_change_taken_as_resolved": "17%"}}, "failed": {"Tauc gap, between like materials": "an error in a change of 29%, against a bar of 9% and 24% for predicting no change"}}, "atoms_in_the_cell": {"As": 22, "Ge": 24, "S": 29, "Se": 25}, "density_g_per_cm3": 3.829, "youngs_modulus_gpa": 23.162, "mean_coordination": 2.7, "mean_bond_length_angstrom": 2.353, "formation_energy_ev_per_atom": -0.151, "static_dielectric_constant": 10.485, "refractive_index": 2.623, "tauc_gap_ev": 1.704, "bulk_modulus_gpa": 16.814, "shear_modulus_gpa": 9.116, "electronic_dielectric_constant": 6.626, "hse06_gap_between_levels_at_gamma_ev": 1.527, "failures": [], "structure_from_the_learned_potential": {"cubic_cell_side_angstrom": 13.966, "positions_angstrom": {"As": [[3.174, 1.775, 6.8], [11.447, 13.255, 9.974], [10.802, 2.348, 3.372], [2.75, 9.67, 2.8], [5.841, 11.283, 5.406], [3.787, 4.024, 5.824], [12.043, 10.504, 13.693], [5.089, 9.855, 2.105], [11.709, 13.171, 1.721], [6.935, 13.085, 6.703], [10.773, 13.596, 12.377], [12.012, 0.142, 5.906], [0.507, 13.803, 6.261], [4.949, 3.041, 3.746], [4.646, 8.394, 0.163], [13.23, 11.173, 1.803], [6.186, 2.129, 8.882], [9.3, 9.866, 7.215], [8.137, 9.27, 0.644], [9.852, 1.872, 11.667], [6.547, 9.061, 12.72], [6.083, 7.991, 3.454]], "Ge": [[8.53, 5.948, 12.87], [2.213, 8.244, 11.556], [9.646, 11.887, 4.529], [3.106, 0.383, 2.447], [1.07, 12.67, 1.07], [1.815, 1.965, 13.567], [10.714, 6.382, 10.403], [10.66, 5.742, 4.926], [13.849, 7.674, 5.474], [7.459, 4.094, 6.23], [0.208, 8.493, 9.455], [2.891, 9.8, 5.238], [0.66, 0.572, 8.645], [7.786, 0.592, 11.878], [5.499, 9.781, 7.317], [13.359, 11.727, 10.383], [12.405, 4.003, 2.26], [5.077, 2.528, 12.551], [7.358, 10.365, 9.998], [12.317, 5.54, 8.009], [9.764, 2.896, 13.903], [2.632, 7.223, 2.7], [2.819, 5.318, 13.274], [9.901, 7.899, 13.52]], "S": [[8.539, 10.015, 5.097], [2.099, 2.301, 8.747], [1.633, 6.455, 0.838], [8.729, 12.557, 12.313], [13.876, 10.903, 12.402], [0.069, 7.565, 11.472], [9.147, 4.953, 10.972], [6.636, 0.202, 9.986], [11.73, 3.848, 0.034], [8.574, 6.016, 5.757], [4.615, 6.268, 3.107], [11.636, 7.822, 5.203], [10.512, 5.368, 2.785], [12.71, 10.056, 8.947], [4.027, 8.288, 6.467], [4.732, 0.743, 3.922], [6.452, 1.079, 13.594], [3.497, 6.458, 11.46], [5.5, 4.834, 7.035], [7.126, 3.034, 4.304], [2.278, 9.228, 9.542], [12.286, 0.56, 3.595], [3.317, 1.284, 12.061], [6.8, 6.995, 11.917], [7.647, 7.43, 1.879], [8.025, 4.297, 0.265], [2.444, 2.386, 1.707], [10.689, 7.014, 8.274], [1.331, 13.287, 3.227]], "Se": [[8.393, 2.738, 7.955], [6.04, 3.682, 10.714], [3.447, 12.779, 0.661], [3.548, 11.955, 5.935], [2.924, 9.79, 13.2], [1.218, 1.947, 5.391], [0.064, 0.405, 13.626], [0.452, 6.712, 7.708], [9.292, 1.454, 1.767], [9.859, 11.687, 2.193], [10.402, 8.577, 11.298], [8.398, 13.846, 4.983], [7.443, 8.488, 8.077], [0.943, 6.128, 4.082], [1.505, 12.681, 9.863], [12.512, 4.759, 10.193], [0.981, 3.959, 12.639], [11.679, 11.736, 5.751], [11.958, 4.129, 6.157], [4.827, 4.355, 0.097], [12.633, 1.35, 9.716], [0.555, 9.9, 5.727], [5.042, 10.875, 9.35], [8.547, 11.974, 8.182], [11.974, 8.208, 0.646]]}}, "structure_relaxed_by_dft": {"cubic_cell_side_angstrom": 13.977, "positions_angstrom": {"As": [[3.131, 1.859, 6.613], [11.563, 13.469, 9.773], [10.679, 2.115, 3.383], [2.72, 9.66, 2.882], [5.959, 11.165, 5.36], [3.84, 4.073, 5.636], [12.572, 9.993, 13.525], [5.04, 9.895, 2.183], [11.695, 11.856, 1.068], [7.009, 13.132, 6.442], [10.91, 13.785, 12.202], [11.915, 0.274, 5.905], [0.435, 0.016, 6.208], [5.089, 3.013, 3.634], [4.573, 8.438, 0.213], [13.792, 10.683, 1.57], [6.137, 2.13, 8.805], [9.404, 10.084, 7.351], [8.036, 9.383, 0.619], [9.887, 2.019, 11.569], [6.426, 9.106, 12.718], [6.051, 8.014, 3.48]], "Ge": [[8.399, 5.995, 12.991], [2.127, 8.366, 11.631], [9.904, 11.688, 4.435], [3.118, 0.371, 2.458], [1.13, 12.678, 1.021], [1.769, 1.978, 13.638], [10.59, 6.455, 10.5], [10.623, 5.755, 5.051], [13.819, 7.766, 5.57], [7.479, 4.099, 6.215], [0.122, 8.626, 9.523], [2.887, 9.812, 5.316], [0.721, 0.794, 8.537], [7.851, 0.69, 11.81], [5.551, 9.805, 7.356], [13.494, 11.954, 10.218], [12.25, 3.901, 2.431], [4.993, 2.508, 12.474], [7.266, 10.592, 10.038], [12.249, 5.594, 8.137], [9.804, 2.87, 13.909], [2.592, 7.216, 2.736], [2.765, 5.328, 13.297], [9.812, 7.891, 13.685]], "S": [[8.631, 9.958, 5.265], [2.198, 2.493, 8.611], [1.552, 6.318, 0.94], [8.871, 12.72, 12.304], [0.132, 11.396, 12.236], [13.939, 7.749, 11.57], [9.021, 5.024, 11.052], [6.607, 0.255, 9.97], [11.756, 3.852, 0.16], [8.554, 6.066, 5.933], [4.615, 6.281, 3.087], [11.603, 7.874, 5.306], [10.307, 5.215, 2.992], [12.633, 10.175, 9.008], [4.063, 8.301, 6.521], [4.78, 0.741, 3.914], [6.443, 1.114, 13.492], [3.388, 6.555, 11.518], [5.482, 4.789, 6.988], [7.242, 3.06, 4.244], [2.217, 9.318, 9.593], [12.128, 0.352, 3.676], [3.214, 1.238, 12.081], [6.719, 7.047, 11.921], [7.597, 7.516, 1.851], [8.035, 4.243, 0.338], [2.52, 2.414, 1.735], [10.654, 7.114, 8.369], [1.343, 13.245, 3.213]], "Se": [[8.375, 2.74, 7.976], [5.868, 3.703, 10.625], [3.519, 12.832, 0.653], [3.663, 11.989, 5.808], [2.838, 9.867, 13.293], [1.158, 2.093, 5.234], [13.946, 0.49, 13.83], [0.373, 6.8, 7.814], [9.39, 1.207, 1.571], [10.556, 10.353, 2.573], [10.403, 8.606, 11.451], [8.545, 13.665, 4.69], [7.483, 8.642, 8.272], [0.879, 6.2, 4.16], [1.61, 12.763, 9.445], [12.431, 4.88, 10.353], [0.984, 3.95, 12.584], [11.639, 11.789, 6.094], [11.976, 4.172, 6.274], [4.802, 4.355, 0.007], [12.803, 1.553, 9.773], [0.555, 9.992, 5.814], [4.95, 10.983, 9.292], [8.487, 12.204, 8.152], [11.659, 7.814, 1.055]]}}, "run_times": ["melt and quench on a learned NEP in LAMMPS, and an anneal on PET-MAD-S 1.6, 6 runs (100 atoms): 1,397 to 1,428 s each on 4 vCPUs (AMD EPYC).", "r²SCAN+rVV10 relaxation in VASP, 6 runs (100 atoms): 329 to 1,919 s each on 16 vCPUs (AMD EPYC).", "r²SCAN response to a field in VASP, 4 runs (100 atoms): 1,949 to 3,004 s each on 16 vCPUs (AMD EPYC).", "r²SCAN+rVV10 force constants in VASP, 4 runs (100 atoms): 529 to 1,184 s each on 16 vCPUs (AMD EPYC, Intel Xeon).", "r²SCAN+rVV10 elastic constants in VASP, 6 runs (100 atoms): 561 to 1,494 s each on 16 vCPUs (AMD EPYC, Intel Xeon).", "HSE06 levels in VASP, 4 runs (100 atoms): 161 to 189 s each on 16 vCPUs (AMD EPYC, Intel Xeon).", "r²SCAN optical spectrum in VASP, 4 runs (100 atoms): 459 to 849 s each on 16 vCPUs (AMD EPYC)."]}